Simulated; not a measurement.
{"material": "amorphous Ta₆₇La₃₃ oxide", "family": "optical oxide films and glasses", "design": {"base": "Ta", "second": "La", "second_percent": 33, "third": null, "third_percent": 0, "fourth": null, "fourth_percent": 0}, "nominal_atomic_percent": {"La": 10.41, "O": 68.45, "Ta": 21.14}, "method": "One cell of this glass, which learned potentials quenched from the melt and DFT then relaxed. One cell's values scatter about the glass's. Springs kept the hot anions from pairing. So fast a quench leaves more disorder than a real glass has, and the composition may really crystallise or unmix. VASP then calculated the cells in r²SCAN+rVV10 at one k-point, without spin. A cell counts as relaxed if no force is over 0.15 eV/Å. A learned potential proposes how the ions follow a strain or a field, and directions in which it slides are pinned. That can leave one cell's modulus a fifth too high. The moduli are Voigt's averages, an upper bound. Neighbours are counted within 1.32 times the cation's usual distance to its three nearest anions, and their means are over the cations. The mean bond length averages each kind of bond's median. The formation energy is from the elements' crystals and molecules, whose runs had their own cutoff and k-meshes, with no correction. The electrons' responses are plain r²SCAN's. The spectrum is of independent electrons on a finer mesh, with the empty bands raised by HSE06's shift. Tauc's line is fitted where α is 30,000 to 200,000 per cm, and no gap is given where it ends well below the cells' lowest transitions. The index is at 633 nm, from ε∞ in a finite field, with that spectrum's dispersion.", "check_against_measurements": {"summary": "Against measurements on dense films and bulk glasses of oxides and oxynitrides, this method's mean error, and its root-mean-square error in a change, were: density 1% low and 5% (45 cases); Young's modulus 18% low and 21% (29 cases); index 1% high and 3% (34 cases); dielectric constant κ 3% low and 37% (76 cases); Tauc gap 13% low and 23% (31 cases, and 1 with no value). Over amorphous materials of all sorts, they were 1% high and 2% for 50 bond lengths, and 1% high and 13% for 53 coordination numbers. No formation energy or thermal conductivity was compared.", "properties": {"density": {"bar": "met", "least_change_taken_as_resolved": "12%"}, "Young's modulus": {"bar": "missed, with an error in a change of 21% (23% among films), against a bar of 11% and 64% for predicting no change", "least_change_taken_as_resolved": "26%"}, "refractive index": {"bar": "missed, with an error in a change of 4.1% among films, against a bar of 3.5% and 19% for predicting no change", "least_change_taken_as_resolved": "7%"}, "dielectric constant κ": {"bar": "missed, with an error in a change of 37% (45% among films), against a bar of 15% and 90% for predicting no change", "least_change_taken_as_resolved": "57%"}, "Tauc gap": {"bar": "missed, with an error in a change of 23%, against a bar of 9% and 39% for predicting no change", "least_change_taken_as_resolved": "26%"}, "mean bond length": {"bar": "missed, with an error in a change of 2.7% among films, against a bar of 2% and 22% for predicting no change", "least_change_taken_as_resolved": "4%"}, "mean coordination number": {"bar": "missed, with an error in a change of 13% (15% among films), against a bar of 10% and 69% for predicting no change", "least_change_taken_as_resolved": "17%"}}}, "known_limit": "In the comparison with measurements, five of nine films with much La or Zr had a calculated κ of 1.6 to 1.8 times the measured one, though two of LaLuO₃ had a third too little. So a rise in κ that comes from adding either may not be real.", "atoms_in_the_cell": {"La": 11, "O": 69, "Ta": 21}, "density_g_per_cm3": 7.357, "youngs_modulus_gpa": 84.606, "mean_coordination": 6.438, "mean_bond_length_angstrom": 2.188, "formation_energy_ev_per_atom": -3.329, "bulk_modulus_gpa": 71.956, "shear_modulus_gpa": 32.44, "failures": [], "structure_from_the_learned_potential": {"cubic_cell_side_angstrom": 11.414, "positions_angstrom": {"La": [[9.275, 11.107, 0.857], [2.384, 6.331, 4.096], [8.355, 6.095, 10.163], [2.155, 2.444, 5.283], [2.615, 2.918, 1.497], [10.484, 11.228, 7.77], [2.549, 6.562, 10.575], [11.406, 9.226, 3.253], [6.541, 9.542, 8.235], [4.089, 9.655, 4.978], [8.116, 9.54, 4.786]], "O": [[5.144, 2.827, 5.471], [4.871, 6.095, 6.345], [10.053, 4.172, 6.767], [0.729, 2.543, 10.165], [4.516, 7.488, 4.062], [3.365, 1.359, 0.001], [10.252, 4.719, 11.08], [9.515, 2.486, 3.727], [3.227, 0.434, 5.99], [8.777, 9.308, 7.314], [5.908, 11.271, 4.654], [0.002, 1.311, 5.753], [3.263, 7.269, 8.355], [1.298, 4.763, 5.498], [10.571, 2.206, 0.877], [10.282, 10.391, 5.11], [8.65, 1.846, 10.851], [9.425, 7.028, 0.887], [0.203, 6.587, 7.23], [0.495, 7.021, 0.07], [3.723, 4.595, 8.577], [3.328, 3.984, 3.742], [6.065, 7.454, 8.867], [8.848, 6.33, 7.75], [4.341, 1.665, 2.869], [0.773, 4.467, 1.622], [2.494, 8.807, 3.08], [9.811, 4.82, 2.469], [7.544, 2.635, 7.09], [4.83, 10.971, 9.476], [3.562, 6.456, 1.722], [4.869, 10.138, 2.566], [3.338, 8.74, 0.228], [0.118, 9.095, 7.428], [9.985, 1.927, 8.722], [7.311, 7.514, 3.612], [5.979, 0.563, 0.701], [8.685, 3.917, 9.207], [7.251, 5.919, 0.944], [1.419, 8.56, 9.605], [1.083, 4.935, 8.989], [1.465, 3.043, 7.451], [7.692, 11.253, 2.653], [2.762, 4.135, 10.955], [4.022, 9.615, 7.402], [8.354, 0.682, 5.475], [2.214, 8.314, 5.892], [5.025, 3.858, 1.541], [5.665, 0.5, 7.099], [6.27, 8.429, 5.883], [9.821, 7.765, 5.36], [5.768, 7.726, 1.553], [7.398, 5.36, 5.637], [0.889, 2.483, 3.289], [9.921, 7.811, 9.556], [7.967, 0.14, 8.692], [10.548, 10.495, 10.001], [1.948, 10.764, 8.148], [6.134, 2.255, 9.764], [6.671, 2.096, 3.664], [3.476, 1.778, 8.806], [7.776, 9.124, 0.311], [4.972, 5.86, 10.741], [5.797, 5.231, 3.513], [0.349, 6.881, 2.895], [11.087, 9.466, 0.901], [10.697, 0.139, 2.846], [9.083, 9.014, 2.65], [6.573, 4.972, 8.236]], "Ta": [[3.628, 0.148, 7.793], [10.133, 0.817, 4.532], [5.918, 0.382, 2.677], [2.151, 8.754, 7.719], [0.394, 4.728, 7.141], [4.954, 6.023, 8.201], [5.37, 5.722, 1.099], [10.733, 3.171, 2.476], [8.153, 4.618, 7.153], [11.006, 5.988, 1.421], [10.05, 7.829, 7.153], [3.963, 8.478, 1.868], [5.162, 3.427, 3.568], [4.955, 1.03, 10.616], [6.114, 6.742, 4.868], [10.306, 2.947, 10.427], [2.305, 3.402, 9.282], [7.88, 7.881, 1.656], [6.529, 1.453, 5.719], [7.922, 1.937, 9.048], [11.191, 8.796, 10.526]]}}, "structure_relaxed_by_dft": {"cubic_cell_side_angstrom": 11.323, "positions_angstrom": {"La": [[9.249, 11.013, 0.853], [2.363, 6.258, 4.003], [8.167, 6.067, 10.028], [2.195, 2.46, 5.292], [2.489, 2.805, 1.516], [10.4, 11.161, 7.727], [2.578, 6.496, 10.482], [0.022, 9.161, 3.305], [6.512, 9.471, 8.24], [4.035, 9.575, 4.914], [8.04, 9.52, 4.721]], "O": [[5.09, 2.8, 5.413], [4.816, 6.0, 6.247], [10.009, 4.141, 6.677], [0.746, 2.482, 10.2], [4.48, 7.441, 3.959], [3.271, 1.257, 0.054], [10.154, 4.717, 11.036], [9.36, 2.514, 3.79], [3.196, 0.416, 5.934], [8.685, 9.248, 7.247], [5.868, 11.166, 4.607], [0.058, 1.311, 5.799], [3.245, 7.179, 8.253], [1.375, 4.779, 5.53], [10.462, 2.199, 0.933], [10.215, 10.357, 5.118], [8.553, 1.887, 10.807], [9.372, 7.064, 0.771], [0.235, 6.574, 7.276], [0.539, 6.933, 0.067], [3.688, 4.525, 8.532], [3.277, 3.95, 3.666], [6.071, 7.349, 8.785], [8.745, 6.288, 7.612], [4.274, 1.621, 2.86], [0.731, 4.44, 1.699], [2.472, 8.773, 3.005], [9.639, 4.853, 2.466], [7.494, 2.6, 7.025], [4.786, 10.85, 9.435], [3.547, 6.396, 1.623], [4.854, 10.05, 2.503], [3.373, 8.698, 0.127], [0.104, 9.055, 7.338], [9.919, 1.929, 8.693], [7.261, 7.475, 3.548], [5.954, 0.592, 0.672], [8.634, 3.908, 9.117], [7.249, 5.86, 0.959], [1.377, 8.463, 9.512], [1.071, 4.878, 9.008], [1.465, 3.009, 7.451], [7.664, 11.175, 2.64], [2.777, 4.085, 10.944], [3.983, 9.501, 7.339], [8.306, 0.69, 5.436], [2.153, 8.245, 5.788], [5.017, 3.743, 1.479], [5.62, 0.457, 7.059], [6.212, 8.354, 5.823], [9.785, 7.731, 5.273], [5.743, 7.658, 1.478], [7.335, 5.263, 5.488], [0.776, 2.469, 3.387], [9.795, 7.733, 9.447], [7.904, 0.156, 8.674], [10.453, 10.382, 9.958], [1.92, 10.658, 8.089], [6.059, 2.289, 9.698], [6.624, 2.08, 3.61], [3.482, 1.731, 8.802], [7.688, 9.107, 0.252], [5.035, 5.749, 10.609], [5.719, 5.216, 3.382], [0.316, 6.851, 2.877], [11.051, 9.374, 0.932], [10.672, 0.164, 2.841], [9.028, 8.973, 2.597], [6.526, 4.879, 8.106]], "Ta": [[3.616, 0.105, 7.738], [10.125, 0.867, 4.519], [5.883, 0.38, 2.618], [2.093, 8.655, 7.641], [0.421, 4.708, 7.142], [4.914, 5.934, 8.12], [5.364, 5.622, 1.091], [10.559, 3.201, 2.518], [8.11, 4.565, 7.02], [10.872, 5.958, 1.398], [9.958, 7.783, 7.082], [3.945, 8.42, 1.794], [5.125, 3.39, 3.491], [4.864, 1.04, 10.525], [6.065, 6.696, 4.802], [10.204, 2.941, 10.383], [2.284, 3.324, 9.286], [7.814, 7.85, 1.603], [6.479, 1.428, 5.666], [7.824, 1.965, 8.991], [11.077, 8.665, 10.48]]}}, "run_times": ["melt and quench on the learned potential PET-MAD-S 1.6 (with VASP's single points, to correct its pressure), 6 runs (101 to 102 atoms): 5,634 to 8,722 s each on 4 vCPUs (AMD EPYC, Intel Xeon).", "r²SCAN+rVV10 relaxation in VASP, 6 runs (101 to 102 atoms): 868 to 3,429 s each on 16 vCPUs (AMD EPYC, Intel Xeon).", "r²SCAN response to a field in VASP, 4 runs (101 to 102 atoms): 1,602 to 4,340 s each on 16 vCPUs (AMD EPYC, Intel Xeon).", "r²SCAN+rVV10 force constants in VASP, 4 runs (101 to 102 atoms): 733 to 1,393 s each on 16 vCPUs (AMD EPYC, Intel Xeon).", "r²SCAN+rVV10 elastic constants in VASP, 6 runs (101 to 102 atoms): 1,187 to 3,000 s each on 16 vCPUs (AMD EPYC, Intel Xeon).", "HSE06 levels in VASP, 4 runs (101 to 102 atoms): 436 to 730 s each on 16 vCPUs (AMD EPYC).", "r²SCAN optical spectrum in VASP, 4 runs (101 to 102 atoms): 725 to 1,648 s each on 16 vCPUs (AMD EPYC)."]}